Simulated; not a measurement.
{"formula": "Ca3Pd2Zn7", "space_group": "R-3m", "property": "plasma frequency and Fermi velocity", "method": {"name": "r²SCAN", "program": "The DFT code and BoltzTraP2 26.3.1", "known_error": "In our tests on 28 metals, its plasma frequencies missed the measured ones by 13% in the median and were mostly too high, most of all in the magnets Fe and FeSn, at 1.7 and 2.6 times the measured."}, "notes": ["BoltzTraP2 interpolated the bands from 1794 irreducible k-points. The sums over the Fermi surface are at 300 K, without spin–orbit coupling. The plasma frequency is Drude's, unscreened. All electrons are taken to have one mean free path λ, which isn't calculated. Correlations that make electrons heavier are left out."], "values": {"plasma_frequency_eV": 4.1, "rms_fermi_velocity_1e5_m_per_s": 4.95, "resistivity_times_mean_free_path_1e-16_ohm_m2": 16.4, "lowest_plasma_frequency_eV": 3.97, "highest_plasma_frequency_eV": 4.35, "resistivity_times_mean_free_path_along_best_axis_1e-16_ohm_m2": 14.7, "resistivity_times_mean_free_path_along_worst_axis_1e-16_ohm_m2": 17.5}, "structure": {"cell": {"a": 5.426, "c": 25.933}, "sites": [["Ca", "3a", 0, 0, 0], ["Ca", "6c", 0, 0, 0.1448], ["Pd", "6c", 0, 0, 0.3326], ["Zn", "3b", 0, 0, 0.5], ["Zn", "18h", 0.1683, 0.8317, 0.2528]], "relaxed_in": "r²SCAN", "starting_structure": "a calculated one from the Alexandria database"}, "ground_state": {"method": "r²SCAN", "program": "dft", "energy_above_hull_meV_per_atom": 39, "magnetic_order": "none"}, "notes_on_the_results": {"notes": ["The plasma frequency is 3.97 eV in the ab plane and 4.35 along c, with a root mean square of 4.10. On their own k-mesh, these sums have 0.48 states per eV and atom at the Fermi level.", "The resistivity times λ is 17.5 × 10⁻¹⁶ Ω m² in the ab plane and 14.7 along c, with a harmonic mean of 16.4."]}, "run_times": {"this_property": ["r²SCAN single point with band energies (12 atoms, 242 k-points, bands at 48 k-points): 23 s on 4 vCPUs (AMD EPYC).", "r²SCAN single point with band energies, 9 runs (12 atoms, 242 k-points): from 11 s (bands at 98 k-points) to 79 s (bands at 663 k-points) on 16 vCPUs, summing to 5.2 min.", "BoltzTraP2, band interpolation and Boltzmann transport, 5 runs (12 atoms, 9 bands): from 7 s (48 irreducible k-points) to 29 s (1,794 irreducible k-points) on 4 vCPUs (AMD EPYC), summing to 68 s.", "Together these used 90 vCPU-minutes."]}}